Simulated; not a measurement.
{"formula": "RbK2AgO", "space_group": "P4/mmm", "property": "effective masses", "method": {"name": "r²SCAN+rVV10 without spin–orbit coupling or phonons, as the bare bands' conductivity masses, averaged over each edge's carriers at 300 K", "program": "The DFT code and BoltzTraP2 26.3.1"}, "notes": ["A carrier's mass is the harmonic mean over directions.", "The distance to the next band is the least at one k-point, among the states within 0.1 eV of the edge.", "The remaining notes are on the crystal's structure and ground state.", "r²SCAN+rVV10 puts Cu's and Ag's filled d levels too high, so such a compound's gap is typically 0.6 to 1.1 eV too narrow, and can close."], "caution": "Some of these results are doubtful; see the notes after them.", "structure": {"cell": {"a": 5.249, "c": 5.545}, "sites": [["Rb", "1a", 0, 0, 0], ["K", "2e", 0, 0.5, 0.5], ["Ag", "1c", 0.5, 0.5, 0], ["O", "1b", 0, 0, 0.5]], "relaxed_in": "r²SCAN+rVV10", "starting_structure": "a calculated one from the Alexandria database"}, "values": {"electron_mass_mₑ": 0.39, "electron_masses_by_direction_mₑ": {"in the ab plane": 0.5, "along c": 0.27}, "electron_density_of_states_mass_mₑ": 0.44, "effective_density_of_conduction_states_at_300_K_per_cm3": 7.4e+18, "conduction_bottom_at": "Z", "distance_to_the_next_conduction_band_eV": 2.01, "hole_mass_mₑ": 1.7, "hole_masses_by_direction_mₑ": {"in the ab plane": 14, "along c": 0.61}, "hole_density_of_states_mass_mₑ": 4.3, "effective_density_of_valence_states_at_300_K_per_cm3": 2.3e+20, "valence_top_at": "Γ", "distance_to_the_next_valence_band_eV": 0.05}, "ground_state": {"method": "r²SCAN+rVV10", "program": "dft", "energy_above_hull_meV_per_atom": 115, "magnetic_order": "none"}, "notes_on_the_results": {"notes": ["The gap of these bands, 0.41 eV, is well under HSE06's with spin–orbit coupling, 1.15, so a light band's mass is probably too light."], "on_the_method": {"known_error": "These bands' gap is far from HSE06's, which our tests don't cover, and a light band's mass can then be off by a factor of two or more."}}, "run_times": {"this_property": ["r²SCAN+rVV10 single point with band energies, 2 runs (5 atoms, 150 k-points): 11 s (bands at 45 k-points) and 13 s (bands at 118 k-points) on 4 vCPUs (Intel Xeon).", "r²SCAN+rVV10 single point with band energies, 4 runs (5 atoms, 150 k-points): from 8 s (bands at 196 k-points) to 10 s (bands at 249 k-points) on 16 vCPUs (Intel Xeon), summing to 34 s.", "BoltzTraP2, band interpolation and Boltzmann transport (5 atoms, 4 bands, 572 irreducible k-points): 16 s on 4 vCPUs (Intel Xeon).", "Together these used 12 vCPU-minutes."]}}